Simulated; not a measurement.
{"step": "SiH3I* → SiH3* + I*", "face": "δ-Ni₂Si(100)", "about": "Part of a network of reactions for the thermal atomic layer deposition of Ni2Si on itself. The slab was cut from the crystal at rev-vdW-DF2's lattice (a = 5.016, b = 3.715, c = 7.040 Å), and is 6.9 Å thick, with its lowest 44% of atoms held and Ni outermost. In rev-vdW-DF2 it had the lowest surface energy, by only 1 to 3%, of 57 endings of 9 low-index faces that aren't polar, each in its smallest cell, at chemical potentials midway between those of the film's equilibria with its two neighbouring solids. In rev-vdW-DF2's tests of this slab with Cl, CO and an adatom, a finer k-mesh than the energies' moved an energy of adsorption by up to 0.007 eV (0.5%), a wider cell (where the site was the same) by 0.009 eV (0.7%), and more held layers by 0.07 eV (5.0%), where the percentages are of those energies' mean size. The film is taken to be this form of the crystal, though it may grow in another, or be amorphous.", "method": "Plane-wave PAW DFT in our DFT code. rev-vdW-DF2 made the structures and vibrations, from starts that learned potentials proposed, and r²SCAN+rVV10, optB88-vdW and RPBE are single points on those structures. optB88-vdW is close kin to rev-vdW-DF2, so their agreement shows little, and RPBE has no dispersion, so it binds large fragments too weakly. A star marks what is adsorbed. Each fragment is alone in its cell on a clean face, where a film that grows is crowded and rough. Energies are electronic, with no zero-point energy unless they say so. The slab is Ni48Si24, with its lowest 32 atoms held, in a cell of 1.05 nm² by 22.5 Å, with a dipole correction. Its k-mesh is 2×2 shifted for structures and 3×3 for energies, which are extrapolated from a Gaussian smearing of 0.2 eV. Each energy had a search for lower electronic states. rev-vdW-DF2's also tested for a magnet, and the other methods have spin only where it found one. Wavenumbers are with the slab held still, so by the reduced mass the stretch of a bond to one of its atoms is too low, by up to about half where that atom is much the lighter. Reactants and products are each at their lowest found, and apart, from runs that aren't among those timed here. For a metal complex that any cycle doses, a whole silane, H2, O2, O3 and N2O, that is only among the forms in which it lands from the gas. Free molecules and solids were relaxed in rev-vdW-DF2 too, in cells and meshes of their own, and each method has one cutoff for them and the slab. Atoms count as bonded within 1.22 times the sum of their covalent radii plus 0.1 Å, and hollows of different stacking aren't told apart.", "search": "The learned potential PET-MAD began 18 scans and 40 guesses with the bonds half made, and refined the lowest, which it also tried at 24 other places. Another learned potential climbed from 32 copies of the lowest tops. DFT tried 3 of the lowest paths, and a lower one may exist. Moves between sites and conformers are taken to be faster than the step. One calculator jumped between all these structures, which is the likely cause of any warning on its trajectory's energy.", "known_errors": ["Against 15 barriers of small molecules on Ru, Rh, Ir and NiAl, derived from measurements (three are those of functionals that match molecular beams, one of them RPBE), the mean absolute error was 0.41 eV (46% of the mean size) in rev-vdW-DF2, 0.50 (55%) in r²SCAN+rVV10, 0.35 (39%) in optB88-vdW and 0.16 (18%) in RPBE. On average rev-vdW-DF2 put the 7 from the gas 0.56 eV (77%) too low, the 5 splittings on the surface 0.29 eV (31%) too low and the 3 recombinations 0.28 eV (22%) too high. In rev-vdW-DF2, 29 differences between them of over 0.2 eV (0.87 on average) were 58% off, and 86% had the right sign. So rev-vdW-DF2 missed our pass mark (0.2 eV and 25%, with differences under 50% off and 85% right in sign). RPBE met it. Trends between faces are barely tested. No measured case had a halogen, a precursor or a large ligand, or was on Mo or a silicide.", "A random 162 steps were searched again on PET-MAD alone, about three times as hard and from another seed. In rev-vdW-DF2 its top was over 0.1 eV lower (about 14% of a typical barrier) in 24, and that much higher in 11. Only 10 of the lower ones were converged saddles that lead to the products, and those were at most 0.5 eV lower.", "As a test of the program alone, VASP made r²SCAN+rVV10 single points on the same structures for 1099 steps of smaller fragments without spin. Its barriers differed from our DFT code's by a mean 0.004 eV (0.6% of their mean size), and by at most 0.03."], "outcome": "The top is a saddle that was converged on DFT's forces, with a negative curvature along its mode. DFT relaxations from its two sides gave the structures before and after it. Those could stop at 0.05 eV/Å, so either may be a shelf and no true minimum.", "top_above_the_reactants_eV": {"rev-vdW-DF2": 0.32, "r²SCAN+rVV10": 0.32, "optB88-vdW": 0.3, "RPBE": 0.34, "range": "0.04 eV, 13% of their mean size (0.02 eV without RPBE)"}, "top_above_the_free_molecule_eV": {"rev-vdW-DF2": -1.99, "r²SCAN+rVV10": -2.29, "optB88-vdW": -1.82, "RPBE": -1.04, "range": "1.25 eV, 70% of their mean size (0.47 eV without RPBE)", "signs": "agree"}, "reaction_energy_eV": {"rev-vdW-DF2": -0.89, "r²SCAN+rVV10": -1.03, "optB88-vdW": -0.84, "RPBE": -0.8, "range": "0.23 eV, 26% of their mean size (0.19 eV without RPBE)", "signs": "agree"}, "rates": {"about": "By transition-state theory, at kT/h over the highest in free energy of the top and the two sides, with no tunnelling, diffusion or count of equivalent paths. Where two fragments meet, a constant is per site, and is to be multiplied by both coverages. The adsorbate's atoms vibrate harmonically on a rigid slab, with imaginary modes and those under 50 cm⁻¹ raised to that, which understates the entropy of what is loosely bound.", "°C": [200, 300, 400], "forward": {"rev-vdW-DF2_zero_point_change_to_the_top_eV": -0.01, "rev-vdW-DF2_prefactor_over_the_top_at_300_°C_per_s": "5.5e+12", "log10_rate_constant_per_s": {"rev-vdW-DF2": [9.5, 10.1, 10.5], "r²SCAN+rVV10": [9.4, 10.0, 10.4], "optB88-vdW": [9.7, 10.3, 10.6], "RPBE": [9.2, 9.8, 10.3], "range": [0.5, 0.5, 0.3], "range_without_RPBE": [0.3, 0.3, 0.2]}}, "backward": {"rev-vdW-DF2_zero_point_change_to_the_top_eV": -0.05, "rev-vdW-DF2_prefactor_over_the_top_at_300_°C_per_s": "1.0e+13", "log10_rate_constant_per_s": {"rev-vdW-DF2": [0.6, 2.8, 4.4], "r²SCAN+rVV10": [-0.9, 1.5, 3.3], "optB88-vdW": [1.4, 3.5, 5.0], "RPBE": [1.3, 3.4, 4.9], "range": [2.3, 2.0, 1.7], "range_without_RPBE": [2.3, 2.0, 1.7]}}, "from_the_gas": {"about": "Of an ideal gas that is trapped at every collision, and then either leaves or takes this step, on 15 sites a nm².", "collisions_per_site_and_s_at_10_Pa": [6400.0, 5800.0, 5400.0], "log10_chance_per_collision": {"rev-vdW-DF2": [0.0, 0.0, 0.0], "r²SCAN+rVV10": [0.0, 0.0, 0.0], "optB88-vdW": [0.0, 0.0, 0.0], "RPBE": [0.0, 0.0, 0.0], "range": [0.0, 0.0, 0.0], "range_without_RPBE": [0.0, 0.0, 0.0]}}}, "in_rev-vdW-DF2": {"apart": {"SiH3I*": "Si to 2 Ni; H to 1 Ni (×2); I to 2 Ni", "I*": "I to 2 Ni", "SiH3*": "Si to 3 Ni; H to 1 Ni (×2)"}, "along_the_path": {"before": {"eV_against_the_top_on_the_structures_mesh": -0.33, "parting_Si1–I5_Å": 2.66, "bonded": "Si to 2 Ni; H to 1 Ni (×2); I to 2 Ni"}, "top": {"eV_against_the_top_on_the_structures_mesh": 0.0, "parting_Si1–I5_Å": 3.49, "bonded": "Si to 2 Ni and 1 Si; H to 1 Ni (×2); I to 2 Ni"}, "after": {"eV_against_the_top_on_the_structures_mesh": -0.27, "parting_Si1–I5_Å": 5.41, "bonded": "Si to 3 Ni and 1 Si; H to 1 Ni (×2); I to 2 Ni"}}, "at_the_top": {"bonds_to_the_slab_Å": {"Si1–Ni(s)": [2.16, 2.21], "Si1–Si(s)": [2.8], "H2–Ni(s)": [1.6], "H3–Ni(s)": [1.6], "I5–Ni(s)": [2.57, 2.63]}, "own_bonds_Å": {"Si1–H2": 1.68, "Si1–H3": 1.69, "Si1–H4": 1.49}, "bader_charge_e": -0.03, "bader_charges_e": {"Si1": 1.75, "H2": -0.44, "H3": -0.44, "H4": -0.62, "I5": -0.28}, "work_function_eV": {"clean": 4.95, "with_it": 4.77}, "d_band_centre_of_the_bonded_atoms_when_clean_eV": -1.48, "largest_move_of_a_slab_atom_Å": 0.36, "wavenumbers_cm-1": "135i 56 60 115 227 288 343 384 409 639 1034 1049 1525 1577 2175", "structure_Å": "Si1 0.00 0.00 1.55; H2 -0.73 -1.52 1.62; H3 1.46 0.73 1.14; H4 -0.28 0.60 2.88; I5 2.60 -2.27 2.04; Si(s) -1.41 1.01 -0.64; Ni(s) 0.89 0.68 -0.36; Ni(s) -0.93 -1.25 0.05; Ni(s) 3.49 -1.85 -0.40; Ni(s) 1.75 -3.68 0.06"}}, "doubts": ["Some of these results are doubtful; see the notes after them."], "notes_on_the_results": {"doubts": ["On PET-MAD the molecule broke as it landed in 14 of 40 tries, so it probably also has a faster way to split than this one."]}, "run_times": ["a search for a fragment's poses with the learned potential PET-MAD (77 atoms): 259 s on 16 vCPUs (AMD EPYC).", "a search for a step's saddles with the learned potential PET-MAD (77 atoms): 455 s on 16 vCPUs (Intel Xeon).", "rev-vdW-DF2 search for a saddle and its ends in our DFT code, with the learned potential PET-MAD choosing the steps (77 atoms): 722 s on 16 vCPUs (AMD EPYC).", "rev-vdW-DF2 relaxation of a slab in our DFT code (72 atoms): 23 s on 16 vCPUs (AMD EPYC).", "rev-vdW-DF2 single point on a slab in our DFT code, with a search for lower electronic states, 3 runs (72 to 77 atoms): 21 to 296 s each on 16 vCPUs (AMD EPYC).", "r²SCAN+rVV10 single point on a slab in our DFT code, with a search for lower electronic states, 2 runs (72 to 77 atoms): 89 to 178 s each on 16 vCPUs (AMD EPYC).", "optB88-vdW single point on a slab in our DFT code, with a search for lower electronic states, 2 runs (72 to 77 atoms): 32 to 48 s each on 16 vCPUs (AMD EPYC).", "RPBE single point on a slab in our DFT code, with a search for lower electronic states, 2 runs (72 to 77 atoms): 26 to 31 s each on 16 vCPUs (AMD EPYC).", "searches for saddles and their ends with a learned potential, and not DFT (77 atoms): 16 s on one shared H100.", "rev-vdW-DF2 force constants of an adsorbate by finite differences in our DFT code (77 atoms): 456 s on 16 vCPUs (Intel Xeon)."]}